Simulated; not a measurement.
{"formula": "Ti4WIr5", "space_group": "P4/mmm", "property": "optical response and colour of a metal", "method": {"name": "r²SCAN", "program": "dft", "known_error": "In our tests on 21 metals, its reflectance near 633 nm missed the measured one by 4 percentage points in the median, but by 19 to 28 in copper, TiN and AuAl₂, and in an earlier test by 38 in VN."}, "notes": ["The spectrum is that of independent particles, without local fields or spin–orbit coupling. The free electrons' damping isn't calculated, but taken as 0.1 eV. The transitions between bands are smeared by 0.1 eV, and their lifetimes, which would smooth peaks and dips, are left out.", "A reflectance is a flat surface's at normal incidence, and the colour is that of its mirror reflection in daylight. They and ε are means over polarisations. The film is free-standing and has that mean ε, and the sunlight is AM1.5G. The sphere is far smaller than the wavelength, and a value for a range is a mean over photon energy.", "The lowest plasmon is taken as the first energy at which ε₁ rises through zero with an ε₂ under 2, or under 5 if that zero is sharp. The strongest peak of energy loss can lie far higher. Over 8 eV ε₁ often grazes zero, so the plasmon can be many eV wide, and another zero could have counted. Its energy hasn't been tested against measurement."], "structure": {"cell": {"a": 2.875, "c": 17.977}, "sites": [["Ti", "2g", 0, 0, 0.2049], ["Ti", "2g", 0, 0, 0.4017], ["W", "1a", 0, 0, 0], ["Ir", "1d", 0.5, 0.5, 0.5], ["Ir", "2h", 0.5, 0.5, 0.1039], ["Ir", "2h", 0.5, 0.5, 0.3036]], "relaxed_in": "r²SCAN", "starting_structure": "a calculated one from the Alexandria database"}, "values": {"unscreened_plasma_energy_of_free_electrons_eV": 5.85, "polarisation_of_plasmon_and_onset": "none, as they are those of the mean ε", "lowest_plasmon_eV": 13.18, "interband_onset_eV": null, "reflectance_percent": {"450 nm": 57, "550 nm": 57, "633 nm": 54, "650 nm": 53}, "permittivity_at_633_nm": {"ε1": 20, "ε2": 29}, "interband_ε2": {"0.5 eV": 26, "0.75 eV": 15, "1 eV": 9.4, "1.25 eV": 10, "1.5 eV": 14, "2 eV": 29, "3 eV": 28, "5 eV": 14}, "colour_CIELAB": {"L*": 80, "a*": -2, "b*": -1, "C*": 2}, "sunlight_absorbed_by_an_opaque_piece_percent": 42, "daylight_through_a_10_nm_film_percent": 12, "width_of_hyperbolic_range_eV": 0.0, "absorption_of_a_small_sphere_in_water_um2_per_um3": {"400 to 700 nm": 7.4, "700 to 1350 nm": 5.9}, "mean_interband_ε2_from_800_to_2500_nm": 13}, "ground_state": {"method": "r²SCAN", "program": "dft", "energy_above_hull_meV_per_atom": 71, "magnetic_order": "none"}, "notes_on_the_results": {"notes": ["The free electrons' plasma energy is 5.85 eV (5.9 across c and 5.8 along c). The mean ε₁ first rises through zero at 1.19 eV, but with an ε₂ of 12 that is too damped to count as a plasmon. The lowest zero that is sharp, or has little loss, is the plasmon at 13.18 eV.", "Up to 8 eV, the mean ε₂ of the transitions between bands has a local peak of 33 at 2.3 eV. It is already over 1 at 0.3 eV, the lowest energy that is looked at, so no onset is given. A clear window, in which it stays under 1 just above the plasmon, is looked for only where the plasmon lies under 5 eV.", "At 633 nm, depending on the polarisation, it reflects 57% across c and 49% along c, a contrast of 8 points.", "Between 0.5 and 5 eV, a small sphere of it in water absorbs with its most prominent peak at 1.30 eV, where its cross-section for each volume is 8.1 μm² per μm³ and ε is −4.1 + 9.2i for the polarisation that absorbs most. By 5 eV that cross-section has risen further, to 36. The sphere's plasmon needs ε₁ near −3.5 and a small ε₂.", "From 2.88 eV to 4.33 eV, ε₁ is negative for one polarisation and positive for another, and that is the widest of several such stretches. But to count as hyperbolic it has to be larger in size than ε₂ in both, and no such range is 0.05 eV wide. Within that stretch it comes nearest at 3.27 eV, where ε is −7.2 + 26i across c and 7.0 + 25i along c."]}, "run_times": {"this_property": ["r²SCAN single point with independent-particle optics (10 atoms, 484 k-points, 242-point k-mesh for the optics, 173 bands, k·p interpolation between the k-points): 2.5 min on 4 vCPUs (AMD EPYC)."]}}